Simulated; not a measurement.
{"formula": "LaPd2Sb", "space_group": "R-3m", "property": "orbital make-up of the electronic states", "method": {"name": "r²SCAN, with Löwdin's projections of the states", "program": "our DFT code", "known_error": "In our tests on 61 crystals, our DFT code and VASP agreed within 0.05 eV on a centre and 1 point on a share nine times in ten, but another choice of orbitals often changes a share by 10 to 60% of itself, and typically moves a centre by 0.1 eV, or by 0.3 for an early metal's d and 0.7 for a metal's p."}, "notes": ["Our DFT code projects the states on free atoms' orbitals, made orthogonal by Löwdin's method, and our own script averages over energy, so counts and shares are approximate.", "A shell's centre is the mean energy of the middle 80% of its filled states, over all its element's atoms, and its marks are the means around their 10% and 90% points. Its count includes its share of the bonds, so a formally empty shell has one too.", "Energies are from the Fermi level, and states are counted down to −12 eV, or −17 for La 5d, Sb 5s and Sb 5p. A shell may have gaps between its marks, so its centre is a mean and needn't be a level. Weight in a distant band can pull a mark far out, and the centre too.", "Densities of states are of both spins, and are converged to about 5%, except beside narrow peaks and in dips. Those at the Fermi level are averaged over about 0.1 eV, so beside a steep edge they take in its tail.", "The rest of the states lies in shells that aren't named, such as most elements' outer s, or in no orbital, as between the atoms. Most metals' empty p shells aren't projected on, so their neighbours' counts and shares take in part of that weight.", "The d shell of La is wide enough to take in part of the neighbours' states, so its weight in the filled states and at the Fermi level can be too high.", "The f shell of La is empty in the free atom, so its count is mixed in from other states, and its weight in the filled states and at the Fermi level depends much on the projection.", "These states are calculated without spin–orbit coupling, which would split Sb 5p."], "values": {"filled_shells": {"La 5d": {"electrons_per_atom": 2.0, "centre_eV": -2.8, "lower_mark_eV": -6.6, "upper_mark_eV": -0.4}, "La 4f": {"electrons_per_atom": 0.2, "centre_eV": -2.35, "lower_mark_eV": -4.5, "upper_mark_eV": -0.4}, "Pd 4d": {"electrons_per_atom": 9.4, "centre_eV": -3.33, "lower_mark_eV": -4.9, "upper_mark_eV": -2.0}, "Sb 5s": {"electrons_per_atom": 1.5, "centre_eV": -10.28, "lower_mark_eV": -10.7, "upper_mark_eV": -5.8}, "Sb 5p": {"electrons_per_atom": 3.6, "centre_eV": -3.51, "lower_mark_eV": -5.7, "upper_mark_eV": -0.8}}, "states_at_the_fermi_level_per_eV_per_atom": 0.35, "mean_states_per_eV_per_atom_in_ranges_from_the_fermi_level": {"−1.5 to 0 eV": 0.53, "−0.3 to 0 eV": 0.3, "0 to 0.3 eV": 0.43, "0 to 1.5 eV": 0.57}, "shares_at_the_fermi_level_percent": {"La 5d": 44, "Pd 4d": 20, "Sb 5p": 15, "La 4f": 4, "Sb 5s": 2, "the rest": 15}, "states_at_the_fermi_level_per_eV_per_atom_of_its_element": {"La 5d": 0.61, "La 4f": 0.056, "Pd 4d": 0.14, "Sb 5s": 0.027, "Sb 5p": 0.21}}, "structure": {"cell": {"a": 4.649, "c": 14.368}, "sites": [["La", "3a", 0, 0, 0], ["Pd", "6c", 0, 0, 0.2096], ["Sb", "3b", 0, 0, 0.5]], "relaxed_in": "r²SCAN", "starting_structure": "a calculated one from the Alexandria database"}, "ground_state": {"method": "r²SCAN", "program": "our DFT code", "energy_above_hull_meV_per_atom": 106, "magnetic_order": "none"}, "notes_on_the_results": {"notes": ["Within 1.5 eV of the Fermi level the density of states, per eV and atom and averaged over about 0.1 eV, is highest (0.74) at +0.90 eV. Within 1.5 eV of the Fermi level it is lowest (0.28) at −0.25 eV."]}, "run_times": {"this_property": ["Our DFT code, r²SCAN single point with density of states (4 atoms, 9×9×9 k-mesh, 17×17×17 k-mesh for the density of states): 32 s on 4 vCPUs (AMD EPYC)."]}}